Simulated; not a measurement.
{"formula": "HgMn4Br8", "space_group": "R-3m", "property": "relaxed structure and formation energy", "method": {"name": "r²SCAN+U+rVV10 (U = 1.7 eV on Mn)", "program": "our DFT code", "known_error": "On oxides and halides with a U in our tests, it missed measured formation enthalpies by 0.03 eV per atom and volumes by 2% on average. Its competing phases and elements may have used any of our builds. Put on one zero, their energies agreed within 0.13 meV per atom in nine of ten, but about one magnetic run in fifty ended in another state."}, "notes": ["The values with spin–orbit coupling rest on a further run, with no atom moved and the spins started along c. All the others leave it out. In our tests on six compounds, our DFT code and VASP differed by 0.01 eV per atom on average in the coupling's effect on the formation energy.", "The hull is built from a list of measured and predicted phases of these elements, in the same method. Most of those were relaxed by a learned potential and then loosely by DFT, which in a few left the potential's cell as it was.", "The energies of the metals with a U, and of O₂, F₂ and Cl₂, each have a shift that is fitted to measured formation enthalpies.", "A label such as Mn1 counts that element's sites, in the structure's order.", "The formation energy is relative to solid Hg, Mn's fitted energy and solid Br₂.", "Our list of phases has no other structure of this formula, so none was compared.", "In our tests on five chlorides and bromides, the gap in r²SCAN with a U was up to 1.5 eV too narrow.", "r²SCAN+U+rVV10 can choose the wrong magnetic order, or give one to a crystal that really has none."], "caution": "Some of these results are doubtful; see the notes after them.", "values": {"formation_energy_eV_per_atom": -1.09, "energy_above_hull_meV_per_atom": 72, "band_gap_eV": 2.8, "gap_is_direct": false, "least_direct_gap_eV": 2.97, "density_g_per_cm3": 3.84, "volume_Å3_per_atom": 35.28, "magnetic_order": "ferromagnetic", "kind_of_order_is_decided_in_this_method": false, "net_moment_μB_per_formula_unit": 20.0, "formation_energy_with_spin_orbit_eV_per_atom": -1.079, "band_gap_with_spin_orbit_eV": 2.8, "dimensions_of_bonding": 3, "is_polar": false, "nearest_neighbours_Å": {"Mn–Br": 2.69, "Hg–Br": 3.68}, "neighbours": {"Hg": "6 Br at 3.68 Å", "Mn1": "6 Br at 2.69 Å [MnBr₆ octahedron]", "Mn2": "6 Br at 2.70 Å [MnBr₆ octahedron]", "Br1": "3 Mn at 2.70 Å", "Br2": "3 Mn (1 at 2.69 and 2 at 2.70 Å) and 1 Hg at 3.68 Å"}, "shortest_distances_of_other_pairs_Å": {"Mn–Mn": 3.86}, "lowest_mixture_of_other_formulas": [{"formula": "MnBr2", "space_group": "P-3m1", "share_of_atoms": 0.923, "formation_energy_eV_per_atom": -1.259, "structure_is_from": "the Materials Project"}, {"formula": "Hg", "share_of_atoms": 0.077}], "energy_above_that_mixture_meV_per_atom": 72}, "structure": {"cell": {"a": 7.72, "c": 26.656}, "sites": [["Hg", "3a", 0, 0, 0], ["Mn", "3b", 0, 0, 0.5], ["Mn", "9d", 0.5, 0, 0.5], ["Br", "6c", 0, 0, 0.2239], ["Br", "18h", 0.1663, 0.8337, 0.5569]], "relaxed_in": "r²SCAN+U+rVV10 (U = 1.7 eV on Mn)", "before_relaxation": {"source": "a calculated one from the Alexandria database", "space_group": "R-3m", "cell": {"a": 7.772, "c": 28.585}, "sites": [["Hg", "3a", 0, 0, 0], ["Mn", "3b", 0, 0, 0.5], ["Mn", "9d", 0.5, 0, 0.5], ["Br", "6c", 0, 0, 0.2196], ["Br", "18h", 0.1663, 0.8337, 0.5529]]}}, "notes_on_the_results": {"notes": ["DFT reaches this structure both by itself and after a learned potential has taken the relaxation's first steps. No distortion of lower symmetry was looked for, except any that an order of spins or orbitals brings, so the crystal may be unstable against one.", "Another state ties with parallel spins, which are shown by convention.", "Through its 6 Br, Hg shares edges with 6 Mn, and corners with 6 Mn. Through its 6 Br, Mn1 shares edges with 6 Mn, and corners with 6 Hg. Through its 6 Br, Mn2 shares edges with 2 Hg and 6 Mn.", "The crystal's strongest bonds, judged by their lengths, formed layers before its relaxation, and now form a three-dimensional network. A bond that joins them, Hg–Br, has shortened from 3.95 to 3.68 Å.", "The magnetic order is undecided, since the lowest states are too close to rank with confidence.", "The gap depends on the order: in r²SCAN+U+rVV10 and on the same k-points, another state, with opposed spins and no net moment, has a gap that is 0.14 eV wider.", "Occupations of the d shells' natural orbitals, out of 1 for each spin, with U = 1.7 eV on Mn: Mn1, majority 1.00 × 5 and minority 0.10 × 2, 0.02 × 3; Mn2, majority 1.00 × 5 and minority 0.10 × 2, 0.02 × 3.", "The band gap runs from the top of the valence bands at the zone-boundary point k = (0, 0.5, 1) in the majority spin to the bottom of the conduction bands at the zone-boundary point k = (0, 0, 1.5) in the other. The least direct gap within one spin lies at the zone-boundary point k = (0, 0, 1.5). Here k is in the reciprocal axes of the conventional cell."]}, "run_times": {"relaxation_and_ground_state": ["The learned potential PET-OMat, first guess at the structure, which DFT may not use (13 atoms): 7 s on 4 vCPUs (AMD EPYC).", "Our DFT code, r²SCAN+U+rVV10 single point, 8 runs (13 atoms, spin-polarised): from 11 s to 14 s (both of those: 25 k-points, light settings) on 4 vCPUs (Intel Xeon), summing to 1.8 min.", "Our DFT code, r²SCAN+U+rVV10 single point, 5 runs (26 atoms, spin-polarised, light settings): from 6 s (16 k-points) to 20 s (18 k-points) on 16 vCPUs, summing to 57 s.", "Our DFT code, r²SCAN+U+rVV10 relaxation, 8 runs (spin-polarised): from 5 s (13 atoms, 25 k-points, 2 steps) to 17 s (13 atoms, 100 k-points, 2 steps) on 16 vCPUs, summing to 86 s.", "Our DFT code, r²SCAN+U+rVV10 single point with band energies, 3 runs (13 atoms, spin-polarised): from 9 s (100 k-points, bands at 39 k-points) to 10 s (16 k-points, bands at 12 k-points) on 16 vCPUs, summing to 29 s.", "Our DFT code, r²SCAN+U+rVV10+SOC single point with band energies (13 atoms, 16 k-points, bands at 12 k-points): 24 s on 16 vCPUs (Intel Xeon).", "Together these used 60 vCPU-minutes."]}}